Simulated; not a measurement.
{"series": "Guests put into the same voids of amorphous Ni₆₀Nb₄₀, in which only the guest changes", "guest": "Ta", "host": "amorphous Ni₆₀Nb₄₀", "what": "One extra Ta atom, put in turn into each cell's roomiest void and the roomiest that lies 4.5 Å or more from that, and the lowest way that was found out of the place in which it comes to rest. That can be the site of a host atom, which it has pushed away. These are single hops, often uphill or with neighbours moving too, and not a path across the film.", "method": "Plane-wave PAW DFT in our DFT code, in neutral cells at the host's own lattice, with a Gaussian smearing of 0.1 eV and no vibrational terms. r²SCAN relaxed the atoms to about 0.025 eV/Å, and ran climbing-image elastic bands to 0.06, at the one k-point (¼, ¼, ¼) and without the program's default test that a top has only one unstable direction. Its energies are single points with a search for lower electronic states, on a shifted 2×2×2 mesh, with a smooth cutoff centred on 510 eV, and are extrapolated to no smearing. PBEsol and RPBE have the same structures, scaled to the host's volume in that functional, with no relaxation or search of their own, so a very low barrier can come out negative. They start from r²SCAN's state, or for a foreign guest from V to Ni afresh, with a moment on it.", "search": "The learned potential PET-MAD-S 1.6 let the guest fall, up to six times, to any lower state that it found within 2 Å or behind a barrier under 0.3 eV. It then pulled it in up to 16 directions until it rested in a well 2 Å or more away, and relaxed up to six of those paths. r²SCAN ran up to four of the lowest. From r²SCAN's start, another learned potential then made bands to up to 32 points around the guest, and r²SCAN ran up to three of the lowest. Where r²SCAN met a lower start, both searches proposed again from there, for up to six rounds in all. r²SCAN's lowest band from the last start that moves the guest 1.8 Å or more is given, with any that ends in a well preferred.", "definitions": "The solution energy is the cell's with the guest, less the host's and that of an atom of the guest's element. Where the host relaxed to a lower state once the guest was taken out, that state is the reference (host_settled_by_eV). The barrier is the path's top over its start, and the top over the element is the sum of those two. Any settling of the glass along the path counts in its top and end. An element's reference is its crystal, relaxed in each functional: body-centred cubic Ta. A rate is (kT/h) exp(−barrier/kT), with that prefactor assumed, for a guest that is already at the start. It ignores the hop back, and so is no rate of diffusion. Neighbours lie within 0.45 Å of the sum of the two covalent radii. Charges and volumes are Bader's, and are null where the program warned of unstable basins at or beside the guest, and for Be, whose charges proved erratic. Moments are Hirshfeld's, and in a host that is otherwise no magnet a small one on the cell alone may be an artefact. atoms_near lists those within 3.6 Å of the guest, by their x, y and z from it in Å. band is at the one k-point, and gives each image's distance of the guest from its start in Å, and its energy in eV. Of the other bands, an unfinished one was usually stopped as too high, so its top is no saddle, and one to no well ends under 0.05 eV below its top. band's_warnings are the program's own codes. estimated_change_at_a_relaxed_volume_eV comes from the pressures and the bulk modulus, and isn't included in any value.", "lab_check": "This missed its check. In 16 scored cases in glasses of metals alone, the main method's mean barrier was on average 48% from the measured activation energy of diffusion (Hahn et al., 1987; Dörner and Mehrer, 1991; Sharma et al., 1994; Faupel et al., 2003; Rigoni et al., 2024), and too low in all, where our mark was 20%. So these single hops' barriers and rates shouldn't be taken for those of long-range diffusion. Changes between guests in one glass were off by a mean of 0.18 eV, or 65% of their measured size, and 8 of the 8 over 0.3 eV had the right sign. Ag's mean barrier in CuZr was 32% over a doubtful measurement that we had set aside beforehand. No solution energy was checked.", "known_errors": "Sites differ, so in nitrides and carbides a case's mean solution energy has a standard error of about 0.24 eV (34% of its typical size), and its mean barrier one of 0.23 eV (18%). In other hosts those are 0.16 eV (26%) and 0.18 eV (16%). A missed path leaves a barrier too high, and a missed site leaves a solution energy too high and usually its barrier too low. A settling of the glass that no run exposed counts as binding, and leaves a solution energy too low. The later rounds of the search lowered the first round's top by over 0.1 eV in 161 of 791 voids. In 5% of hops the motion across the top is chiefly the host's, so the barrier of the guest's own step may differ. In 15 cases, a search twice as hard from another seed moved 90 solution energies by a mean of 0.24 eV (31% of their mean size): 22 down and 14 up by over 0.1 eV, and at worst by 2.0. It moved 88 barriers by a mean of 0.29 eV (22% of their mean size): 22 down and 24 up by over 0.1 eV, and at worst by 2.5. It moved those 15 cases' mean barriers by a mean of 0.16 eV (12% of their mean size). Going from the one k-point to the mesh moved 1309 barriers of voids and vacancies by a mean of 0.05 eV (5% of their mean size), and a 3×3×3 mesh then moved 16 voids' barriers by a mean of 0.02 eV (1% of their mean size). VASP's r²SCAN, on the same structures, differed from 23 barriers by a mean of 0.005 eV (0.5% of their mean size). The test of a top's order left 13 voids' barriers unchanged, 12 of them in metallic glasses. Three more, in trial cells of nitrides, gave no comparison, as the repeat found a lower start. No larger cell was tried.", "the_host": {"cells": "3 periodic cells with no surface, chosen from four or five for a low energy and no strong Bragg peak, though so small a cell can be partly ordered or demixed. Learned potentials quenched them from the melt (NEP89, under 1 GPa, at about 1, 2 and 6 K/ps). The learned PET-MAD-S 1.6 annealed each briefly and kept whichever of 580 or more local disturbances, swaps of unlike atoms among them, lowered it, and r²SCAN relaxed it to about zero stress. Such a glass can still settle further, and a deposited film can be more porous, less pure or crystalline.", "atoms_in_a_cell": {"Nb": 40, "Ni": 60}, "in_r²SCAN_without_spin": {"density_g_cm3": 8.9, "one_cell's_rough_bulk_modulus_GPa": 210, "states_at_the_Fermi_level_per_eV_and_atom": 0.9, "mean_Bader_charges_e": {"Nb": 0.94, "Ni": -0.62}}}, "over_the_voids": {"solution_energy_eV": {"count": 6, "mean": {"r²SCAN": 0.63, "PBEsol": 0.62, "RPBE": 0.59}, "r²SCAN's_range": [-0.09, 1.64], "r²SCAN's_standard_error": 0.24, "methods'_agreement_beyond_0.05_eV": {"on_each_member's_sign": {"agree": 5, "disagree": 0, "too_close_to_tell": 1}, "on_each_pair's_order": {"agree": 15, "disagree": 0}}}, "barrier_eV": {"count": 6, "mean": {"r²SCAN": 1.63, "PBEsol": 1.65, "RPBE": 1.5}, "r²SCAN's_range": [2.7], "r²SCAN's_standard_error": 0.27, "methods'_agreement_beyond_0.05_eV": {"on_each_member's_sign": {"agree": 6, "disagree": 0}, "on_each_pair's_order": {"agree": 12, "disagree": 1, "too_close_to_tell": 2}}}, "top_over_the_element_eV": {"count": 6, "mean": {"r²SCAN": 2.26, "PBEsol": 2.28, "RPBE": 2.09}, "r²SCAN's_range": [3.33], "r²SCAN's_standard_error": 0.3, "methods'_agreement_beyond_0.05_eV": {"on_each_member's_sign": {"agree": 6, "disagree": 0}, "on_each_pair's_order": {"agree": 14, "disagree": 0, "too_close_to_tell": 1}}}}, "voids": [{"cell": 1, "took_the_site_of_a_host_atom": "Nb", "solution_energy_eV": {"r²SCAN": 0.63, "PBEsol": 0.63, "RPBE": 0.62}, "barrier_eV": {"r²SCAN": 2.7, "PBEsol": 2.77, "RPBE": 2.47}, "top_over_the_element_eV": {"r²SCAN": 3.33, "PBEsol": 3.4, "RPBE": 3.09}, "end_over_start_eV": {"r²SCAN": 2.41, "PBEsol": 2.6, "RPBE": 2.39}, "log10_of_the_hop's_rate_per_s": {"100 °C": {"r²SCAN": -23.6, "PBEsol": -24.5, "RPBE": -20.5, "spread": 4.0}, "400 °C": {"r²SCAN": -7.1, "PBEsol": -7.6, "RPBE": -5.4, "spread": 2.2}}, "in_r²SCAN": {"start's_distance_from_the_void_Å": 2.1, "at_the_start": {"neighbours": {"Nb": {"count": 9, "shortest_Å": 2.69, "mean_Å": 3.09}, "Ni": {"count": 5, "shortest_Å": 2.61, "mean_Å": 2.72}}, "charge_e": 0.58, "volume_Å³": 16.8, "moment_μB": 0.0}, "host_atoms_displaced_over_1_Å_at_the_start": {"Nb": 2}, "rise_in_the_cell's_pressure_on_insertion_GPa": 2.92, "estimated_change_at_a_relaxed_volume_eV": {"solution_energy": -0.17, "barrier": -0.17}, "at_the_top": {"neighbours": {"Nb": {"count": 7, "shortest_Å": 2.47, "mean_Å": 2.81}, "Ni": {"count": 3, "shortest_Å": 2.43, "mean_Å": 2.67}}, "charge_e": 0.01, "volume_Å³": 17.9, "moment_μB": 0.0, "atoms_near": "Ni -2.23 0.45 -0.85; Nb 0.02 -2.11 1.29; Nb 0.58 -0.63 -2.42; Nb 0.52 2.32 -1.18; Ni 2.51 0.65 -0.54; Nb -1.64 0.78 2.01; Nb 1.54 0.17 2.37; Ni -1.47 -1.98 -1.61; Nb 2.51 -1.87 -0.37; Nb -2.69 -1.75 0.63; Ni 2.25 2.34 1.18"}, "moving_most_across_the_top": "the guest", "at_the_end": {"neighbours": {"Nb": {"count": 8, "shortest_Å": 2.52, "mean_Å": 2.9}, "Ni": {"count": 4, "shortest_Å": 2.61, "mean_Å": 2.76}}, "charge_e": 0.07, "volume_Å³": 17.8, "moment_μB": 0.0}, "jump_Å": 2.8, "neighbours_left_behind": 7, "other_atoms_that_moved_over_1_Å": ["Nb 1.9", "Nb 1.4", "Ni 1.3", "Nb 1.2"], "band": [[0.0, 0.0], [0.1, 0.15], [0.1, 0.23], [0.1, 0.35], [0.1, 0.88], [0.6, 1.68], [1.3, 2.59], [1.7, 2.7], [2.2, 2.53], [2.5, 2.46], [2.8, 2.36]], "other_bands'_tops_eV": ["3.02", "3.26 (unfinished)"], "moved_with_spin": false, "rise_in_the_cell's_pressure_from_start_to_top_GPa": 1.21}}, {"cell": 1, "solution_energy_eV": {"r²SCAN": 0.47, "PBEsol": 0.5, "RPBE": 0.5}, "barrier_eV": {"r²SCAN": 1.36, "PBEsol": 1.29, "RPBE": 1.22}, "top_over_the_element_eV": {"r²SCAN": 1.83, "PBEsol": 1.79, "RPBE": 1.72}, "end_over_start_eV": {"r²SCAN": 1.15, "PBEsol": 1.05, "RPBE": 0.92}, "log10_of_the_hop's_rate_per_s": {"100 °C": {"r²SCAN": -5.5, "PBEsol": -4.5, "RPBE": -3.5, "spread": 2.0}, "400 °C": {"r²SCAN": 3.0, "PBEsol": 3.5, "RPBE": 4.1, "spread": 1.1}}, "in_r²SCAN": {"start's_distance_from_the_void_Å": 0.6, "at_the_start": {"neighbours": {"Nb": {"count": 6, "shortest_Å": 2.76, "mean_Å": 3.05}, "Ni": {"count": 6, "shortest_Å": 2.31, "mean_Å": 2.4}}, "charge_e": 0.81, "volume_Å³": 14.1, "moment_μB": 0.0, "atoms_near": "Ni -1.32 1.19 1.47; Ni 0.43 -2.21 0.54; Ni 1.66 0.91 -1.48; Ni -0.87 0.52 -2.18; Ni 1.32 1.69 1.13; Ni 0.56 -1.56 -1.94; Nb -2.46 -1.12 -0.57; Nb 2.72 -1.17 -0.14; Nb 1.42 -0.66 2.56; Nb -0.08 2.91 -0.75; Nb -1.70 -1.30 2.36; Nb -2.65 2.02 -0.68; Ni -1.21 -3.08 -1.12"}, "host_atoms_displaced_over_1_Å_at_the_start": {}, "rise_in_the_cell's_pressure_on_insertion_GPa": 2.95, "estimated_change_at_a_relaxed_volume_eV": {"solution_energy": -0.17, "barrier": -0.02}, "at_the_top": {"neighbours": {"Nb": {"count": 6, "shortest_Å": 2.58, "mean_Å": 3.12}, "Ni": {"count": 9, "shortest_Å": 2.29, "mean_Å": 2.79}}, "charge_e": 0.89, "volume_Å³": 14.9, "moment_μB": 0.0, "atoms_near": "Ni 1.25 1.88 -0.40; Ni -2.20 0.68 -0.20; Ni -0.50 -2.15 -0.84; Nb 1.39 -1.53 1.55; Ni 2.84 0.16 -0.06; Ni 1.17 0.41 -2.58; Ni 1.85 1.17 1.96; Nb -0.70 2.45 1.60; Ni -1.23 -0.06 -2.81; Nb -2.30 -1.76 1.12; Nb 2.11 -1.75 -1.51; Nb -0.60 2.27 -2.09; Ni -2.12 0.23 2.33; Ni 0.09 0.42 3.23"}, "moving_most_across_the_top": "the guest", "at_the_end": {"neighbours": {"Nb": {"count": 5, "shortest_Å": 2.48, "mean_Å": 2.97}, "Ni": {"count": 8, "shortest_Å": 2.34, "mean_Å": 2.64}}, "charge_e": 0.9, "volume_Å³": 14.3, "moment_μB": 0.0}, "jump_Å": 2.22, "neighbours_left_behind": 6, "other_atoms_that_moved_over_1_Å": ["Nb 1.2", "Ni 1.1"], "band": [[0.0, 0.0], [0.1, 0.13], [0.3, 0.29], [0.8, 0.78], [1.2, 1.18], [1.5, 1.32], [1.8, 1.22], [2.1, 1.07], [2.2, 1.01]], "other_bands'_tops_eV": ["1.32", "1.70 (unfinished)", "1.73 (unfinished)", "1.93 (unfinished)", "1.96 (unfinished)"], "moved_with_spin": false, "rise_in_the_cell's_pressure_from_start_to_top_GPa": 0.14}}, {"cell": 2, "took_the_site_of_a_host_atom": "Nb", "solution_energy_eV": {"r²SCAN": 1.64, "PBEsol": 1.56, "RPBE": 1.39}, "barrier_eV": {"r²SCAN": 1.18, "PBEsol": 1.24, "RPBE": 1.21}, "top_over_the_element_eV": {"r²SCAN": 2.82, "PBEsol": 2.8, "RPBE": 2.6}, "end_over_start_eV": {"r²SCAN": -0.19, "PBEsol": -0.17, "RPBE": -0.11}, "log10_of_the_hop's_rate_per_s": {"100 °C": {"r²SCAN": -3.1, "PBEsol": -3.8, "RPBE": -3.4, "spread": 0.7}, "400 °C": {"r²SCAN": 4.3, "PBEsol": 3.9, "RPBE": 4.1, "spread": 0.4}}, "in_r²SCAN": {"start's_distance_from_the_void_Å": 1.4, "at_the_start": {"neighbours": {"Nb": {"count": 6, "shortest_Å": 2.68, "mean_Å": 2.79}, "Ni": {"count": 7, "shortest_Å": 2.46, "mean_Å": 2.75}}, "charge_e": 0.42, "volume_Å³": 15.6, "moment_μB": 0.0, "atoms_near": "Ni -1.77 -0.70 -1.57; Ni -2.00 -1.34 0.82; Ni 2.33 -0.26 -1.17; Nb 2.17 0.49 1.51; Nb -2.24 1.55 0.00; Nb 0.14 -2.66 -0.66; Ni -0.01 2.38 1.37; Nb 1.08 2.34 -0.99; Ni -1.38 0.52 2.40; Ni 2.09 -1.80 0.72; Nb -0.01 -1.57 2.44; Nb 0.36 -0.13 -2.92; Ni -1.28 1.61 -2.49"}, "host_atoms_displaced_over_1_Å_at_the_start": {"Nb": 1, "Ni": 1}, "rise_in_the_cell's_pressure_on_insertion_GPa": 2.99, "estimated_change_at_a_relaxed_volume_eV": {"solution_energy": -0.18, "barrier": -0.07}, "at_the_top": {"neighbours": {"Nb": {"count": 7, "shortest_Å": 2.58, "mean_Å": 2.99}, "Ni": {"count": 7, "shortest_Å": 2.34, "mean_Å": 2.82}}, "charge_e": 0.47, "volume_Å³": 16.0, "moment_μB": 0.0}, "moving_most_across_the_top": "Nb, 2.6 Å from the guest", "at_the_end": {"neighbours": {"Nb": {"count": 5, "shortest_Å": 2.47, "mean_Å": 2.89}, "Ni": {"count": 8, "shortest_Å": 2.45, "mean_Å": 2.66}}, "charge_e": 0.72, "volume_Å³": 14.4, "moment_μB": 0.0}, "jump_Å": 2.8, "neighbours_left_behind": 7, "other_atoms_that_moved_over_1_Å": ["Nb 1.9", "Nb 1.7", "Ni 1.7", "Ni 1.3"], "band": [[0.0, 0.0], [0.1, 0.26], [0.2, 0.49], [0.4, 0.82], [0.8, 1.12], [1.1, 1.04], [1.3, 1.0], [1.7, 0.96], [2.1, 0.56], [2.6, -0.15], [2.8, -0.28]], "other_bands'_tops_eV": ["1.18", "1.25", "1.94 (unfinished)", "2.39 (unfinished)"], "moved_with_spin": false, "rise_in_the_cell's_pressure_from_start_to_top_GPa": 0.53}}, {"cell": 2, "took_the_site_of_a_host_atom": "Nb", "solution_energy_eV": {"r²SCAN": 0.87, "PBEsol": 0.9, "RPBE": 0.79}, "barrier_eV": {"r²SCAN": 1.3, "PBEsol": 1.24, "RPBE": 1.07}, "top_over_the_element_eV": {"r²SCAN": 2.17, "RPBE": 1.86}, "end_over_start_eV": {"r²SCAN": 0.9, "PBEsol": 0.85, "RPBE": 0.76}, "log10_of_the_hop's_rate_per_s": {"100 °C": {"r²SCAN": -4.7, "PBEsol": -3.8, "RPBE": -1.6, "spread": 3.1}, "400 °C": {"r²SCAN": 3.4, "PBEsol": 3.9, "RPBE": 5.1, "spread": 1.7}}, "in_r²SCAN": {"start's_distance_from_the_void_Å": 2.1, "at_the_start": {"neighbours": {"Nb": {"count": 5, "shortest_Å": 2.9, "mean_Å": 3.07}, "Ni": {"count": 9, "shortest_Å": 2.36, "mean_Å": 2.64}}, "charge_e": 1.03, "volume_Å³": 14.2, "moment_μB": 0.0, "atoms_near": "Ni -1.24 1.18 -1.62; Ni 2.35 0.47 0.42; Ni -2.34 -0.80 -0.32; Ni -1.39 -0.69 1.97; Ni -0.49 -2.46 -0.44; Ni 1.83 -1.94 0.36; Ni 1.19 2.23 1.11; Ni -1.09 -1.07 -2.44; Nb 1.14 -0.81 2.54; Nb 1.35 2.08 -1.59; Nb -0.90 1.79 2.31; Nb 1.46 -1.65 -2.16; Ni -0.64 3.04 -0.21; Nb -3.00 1.51 0.40; Ni 0.27 0.60 -3.49"}, "host_atoms_displaced_over_1_Å_at_the_start": {"Nb": 1, "Ni": 1}, "rise_in_the_cell's_pressure_on_insertion_GPa": 3.04, "estimated_change_at_a_relaxed_volume_eV": {"solution_energy": -0.19, "barrier": -0.04}, "at_the_top": {"neighbours": {"Nb": {"count": 6, "shortest_Å": 2.58, "mean_Å": 3.11}, "Ni": {"count": 7, "shortest_Å": 2.34, "mean_Å": 2.63}}, "charge_e": 0.79, "volume_Å³": 14.9, "moment_μB": 0.0, "atoms_near": "Ni -1.13 0.00 2.06; Ni -1.75 -0.48 -1.49; Ni 1.82 0.08 -1.67; Ni 0.30 -2.09 -1.33; Ni -0.32 1.34 -2.18; Nb 2.32 -0.40 1.06; Nb -0.03 2.36 1.57; Ni 2.02 2.02 0.03; Nb -2.30 1.87 -0.32; Nb -1.99 -2.58 0.18; Ni 0.89 -0.18 3.19; Nb 1.02 -3.04 0.96; Ni 0.10 3.30 -0.83; Ni -0.39 -0.86 -3.40"}, "moving_most_across_the_top": "Ni, 2.3 Å from the guest", "at_the_end": {"neighbours": {"Nb": {"count": 7, "shortest_Å": 2.68, "mean_Å": 2.93}, "Ni": {"count": 5, "shortest_Å": 2.46, "mean_Å": 2.65}}, "charge_e": 0.44, "volume_Å³": 16.7, "moment_μB": 0.0}, "jump_Å": 1.99, "neighbours_left_behind": 7, "other_atoms_that_moved_over_1_Å": ["Ni 2.1", "Ni 2.0", "Ni 1.1"], "band": [[0.0, 0.0], [0.1, 0.13], [0.1, 0.05], [0.2, -0.05], [0.3, 0.16], [0.7, 1.05], [1.1, 1.33], [1.5, 1.08], [1.9, 0.76], [2.0, 0.83], [2.0, 0.85]], "band's_warnings": ["neb_end_point"], "other_bands'_tops_eV": ["1.33", "1.63 (unfinished)", "1.63 (unfinished)", "2.07 (unfinished)", "2.11 (unfinished)", "3.68 (unfinished)"], "moved_with_spin": false, "rise_in_the_cell's_pressure_from_start_to_top_GPa": 0.28}}, {"cell": 3, "took_the_site_of_a_host_atom": "Ni", "solution_energy_eV": {"RPBE": 0.24}, "barrier_eV": {"PBEsol": 1.06, "RPBE": 0.98}, "top_over_the_element_eV": {"PBEsol": 1.29, "RPBE": 1.21}, "end_over_start_eV": {"PBEsol": 0.66, "RPBE": 0.57}, "log10_of_the_hop's_rate_per_s": {"100 °C": {"r²SCAN": -1.1, "PBEsol": -1.4, "RPBE": -0.3, "spread": 1.1}, "400 °C": {"r²SCAN": 5.4, "PBEsol": 5.2, "RPBE": 5.8, "spread": 0.6}}, "in_r²SCAN": {"start's_distance_from_the_void_Å": 2.0, "at_the_start": {"neighbours": {"Nb": {"count": 5, "shortest_Å": 2.63, "mean_Å": 3.0}, "Ni": {"count": 8, "shortest_Å": 2.41, "mean_Å": 2.61}}, "charge_e": 0.81, "volume_Å³": 14.5, "moment_μB": 0.0}, "host_atoms_displaced_over_1_Å_at_the_start": {"Ni": 1}, "rise_in_the_cell's_pressure_on_insertion_GPa": 2.68, "estimated_change_at_a_relaxed_volume_eV": {"solution_energy": -0.15, "barrier": -0.06}, "at_the_top": {"neighbours": {"Nb": {"count": 7, "shortest_Å": 2.73, "mean_Å": 3.2}, "Ni": {"count": 9, "shortest_Å": 2.37, "mean_Å": 2.82}}, "charge_e": 0.94, "volume_Å³": 15.5, "moment_μB": 0.0, "atoms_near": "Ni -0.45 -2.32 0.18; Ni 2.44 -0.07 0.06; Ni -1.80 -0.83 -1.54; Nb -0.01 2.43 -1.25; Ni -2.44 -0.99 0.85; Ni -0.80 2.41 1.19; Ni 1.94 1.03 -2.01; Nb -2.65 1.37 0.08; Nb 1.85 2.08 1.21; Ni 0.05 -0.14 -3.04; Nb -0.44 -1.36 2.78; Ni 0.23 1.07 3.02; Nb 2.12 -2.25 1.01; Ni 2.20 -0.14 2.42; Ni -2.04 0.58 2.75; Nb 2.34 -1.65 -2.09"}, "moving_most_across_the_top": "the guest", "at_the_end": {"neighbours": {"Nb": {"count": 5, "shortest_Å": 2.72, "mean_Å": 2.92}, "Ni": {"count": 8, "shortest_Å": 2.43, "mean_Å": 2.62}}, "charge_e": 0.85, "volume_Å³": 14.5, "moment_μB": 0.0}, "jump_Å": 2.71, "neighbours_left_behind": 7, "other_atoms_that_moved_over_1_Å": ["Ni 2.5", "Ni 1.9", "Ni 1.2"], "band": [[0.0, 0.0], [0.1, 0.14], [0.4, 0.47], [0.9, 0.64], [1.3, 0.48], [1.4, 0.77], [1.6, 0.79], [1.7, 0.97], [2.0, 1.12], [2.4, 0.92], [2.7, 0.8]], "other_bands'_tops_eV": ["1.12", "2.61", "2.88 (unfinished)", "2.91 (unfinished)", "2.98 (unfinished)"], "moved_with_spin": false, "rise_in_the_cell's_pressure_from_start_to_top_GPa": 0.5}}, {"cell": 3, "took_the_site_of_a_host_atom": "Ni", "solution_energy_eV": {"r²SCAN": -0.09, "PBEsol": -0.08, "RPBE": -0.02}, "barrier_eV": {"PBEsol": 2.33, "RPBE": 2.08}, "top_over_the_element_eV": {"PBEsol": 2.25, "RPBE": 2.07}, "end_over_start_eV": {"RPBE": 1.39}, "log10_of_the_hop's_rate_per_s": {"100 °C": {"r²SCAN": -17.1, "PBEsol": -18.5, "RPBE": -15.2, "spread": 3.3}, "400 °C": {"r²SCAN": -3.5, "PBEsol": -4.3, "RPBE": -2.4, "spread": 1.9}}, "in_r²SCAN": {"start's_distance_from_the_void_Å": 1.9, "at_the_start": {"neighbours": {"Nb": {"count": 6, "shortest_Å": 2.68, "mean_Å": 2.95}, "Ni": {"count": 7, "shortest_Å": 2.45, "mean_Å": 2.68}}, "charge_e": 0.67, "volume_Å³": 15.5, "moment_μB": 0.0, "atoms_near": "Ni 0.93 -1.78 1.41; Ni -1.43 -0.12 2.06; Ni -0.37 2.51 -0.20; Nb 2.56 -0.65 -0.48; Ni -0.59 1.34 -2.30; Nb -2.47 1.17 -0.15; Ni 0.49 -2.56 -0.88; Nb -1.89 -1.39 -1.62; Ni -1.39 -2.32 0.99; Ni 0.71 0.29 2.83; Nb 1.79 2.01 -1.39; Nb 0.73 -0.85 -2.92; Nb 1.46 2.38 1.66; Ni -3.33 -0.95 0.74"}, "host_atoms_displaced_over_1_Å_at_the_start": {"Ni": 2}, "rise_in_the_cell's_pressure_on_insertion_GPa": 2.65, "estimated_change_at_a_relaxed_volume_eV": {"solution_energy": -0.14, "barrier": -0.09}, "at_the_top": {"neighbours": {"Nb": {"count": 5, "shortest_Å": 2.67, "mean_Å": 2.74}, "Ni": {"count": 7, "shortest_Å": 2.5, "mean_Å": 2.8}}, "charge_e": 0.44, "volume_Å³": 16.2, "moment_μB": 0.0}, "moving_most_across_the_top": "Nb, 2.8 Å from the guest", "at_the_end": {"neighbours": {"Nb": {"count": 6, "shortest_Å": 2.58, "mean_Å": 2.85}, "Ni": {"count": 7, "shortest_Å": 2.45, "mean_Å": 2.78}}, "charge_e": 0.36, "volume_Å³": 15.6, "moment_μB": 0.0}, "jump_Å": 2.52, "neighbours_left_behind": 6, "other_atoms_that_moved_over_1_Å": ["Ni 2.8", "Ni 2.4", "Nb 2.2", "Ni 2.1", "Ni 1.5", "Ni 1.3", "Ni 1.1"], "band": [[0.0, 0.0], [0.2, 0.14], [0.5, 1.36], [0.8, 1.92], [1.0, 2.06], [1.3, 2.14], [1.4, 2.11], [1.5, 2.01], [2.1, 2.25], [2.4, 1.91], [2.5, 1.61]], "other_bands'_tops_eV": ["2.32", "2.33", "2.33", "2.43", "3.15 (unfinished)", "3.52 (unfinished)"], "moved_with_spin": false, "rise_in_the_cell's_pressure_from_start_to_top_GPa": 0.76}}], "run_times": ["a search for paths on the learned potential PET-MAD-S 1.6 (101 atoms): 3,240 s on 16 vCPUs (AMD EPYC).", "r²SCAN relaxations and elastic bands in our DFT code, for a guest in a void, 17 runs (101 atoms): 42 to 106 s each on one H100.", "searches for saddles and their ends with a learned potential, and not DFT, 9 runs (101 atoms): 3 to 141 s each on one shared H100.", "searches for lower electronic states, and single points in r²SCAN, PBEsol and RPBE, in our DFT code, 6 runs (101 atoms): 113 to 136 s each on one H100.", "a search for paths on the learned potential PET-MAD-S 1.6, 3 runs (101 atoms): 855 to 2,080 s each on 4 vCPUs (Intel Xeon).", "r²SCAN relaxation of an element's crystal in our DFT code (1 atoms): 11 s on 8 vCPUs (AMD EPYC).", "PBEsol relaxation of an element's crystal in our DFT code (1 atoms): 8 s on 8 vCPUs (AMD EPYC).", "RPBE relaxation of an element's crystal in our DFT code (1 atoms): 9 s on 8 vCPUs (AMD EPYC).", "searches for lower electronic states, and single points in r²SCAN, PBEsol and RPBE, in our DFT code, 3 runs (100 atoms): 40 to 52 s each on one H200."]}